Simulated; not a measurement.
{"material": "amorphous B₄₈Al₂₉P₁₄Si₉ oxide", "nominal_atomic_percent": {"Al": 10.8, "B": 17.88, "O": 62.76, "P": 5.21, "Si": 3.35}, "how_its_cells_were_made": "The learned potential PET-MAD-S 1.6 cooled 6 melts of about 100 atoms (starting temperature 3400 to 4000 K) at 94 to 110 K/ps, with its pressure corrected to DFT's, to 45% of their starting temperature, and then to 300 K in a few ps. VASP, in r²SCAN+rVV10 without spin, then relaxed each glass's atoms and volume at 0 K. Springs kept the hot anions from pairing. So fast a quench leaves more disorder than a real glass has, and the composition may really crystallise or unmix.", "caution": "Some of these results are doubtful; see the notes after them.", "cells": 6, "density": {"method": "The volume that VASP's r²SCAN+rVV10 gave after the learned potential's quench.", "known_error": "It was 4% from the measured density (root mean square) in 45 oxide glasses and dense films.", "g_per_cm3": 2.21}, "thermal_conductivity": {"method": "Calculated by the harmonic theory of Allen and Feldman, in r²SCAN+rVV10 without spin, by our plane-wave PAW DFT code. That relaxed each cell's atoms again at its volume, to 0.003 eV/Å, and found its force constants by perturbation theory, at 500 eV and Γ. They were interpolated to 4×4×4 wavevectors, with the long-ranged forces of the Born charges. A mode's diffusivity sums its couplings to the others by the heat flux, and we gave that sum's delta function a Gaussian's standard deviation of 1.7 to 1.8 meV, which is four spacings of the lower half of the modes. The modes have Bose–Einstein statistics, and the structure is frozen at every temperature. Anharmonicity, the long free paths of sound waves, any electrons' heat and a film's interfaces are left out.", "known_error": "It usually reads low, and it failed its check on films. For about 55 bulk oxide glasses at room temperature, it gave a median 0.8 of the measured value, and 0.65 to 1.1 for eight in ten. About a quarter of those were measured as diffusivities, which we multiplied by our own heat capacities. For 19 oxide and nitride films the median was 0.8 too, but that range was 0.5 to 1.6, and it predicted the changes between one laboratory's films no better than assuming none. In–Zn and In–Ga–Zn oxides read 0.45 to 0.75, and no oxide of Hf or Zr could be checked. Other temperatures are nearly unchecked, and the cold values can be much lower still, as Si₃N₄'s was at 100 K.", "numerical_tests": "In tests on three to fourteen oxide cells each, other k-points, a higher cutoff or HSE06 moved the value at 300 K by under 2%. Twice the atoms moved Al₂O₃'s by 2%, and SiO₂'s by −1 ± 8%. VASP's force constants, with our own sum, agreed within 3% in two cells.", "cautions": ["Some of these results are doubtful; see the notes after them."], "at_300_k_w_per_m_k": 0.71, "its_standard_error_over_the_cells": 0.009, "by_cell_at_300_k_w_per_m_k": {"1": 0.727, "2": 0.686, "3": 0.744, "4": 0.695, "5": 0.701, "6": 0.705}, "thermal_diffusivity_at_300_k_mm2_per_s": 0.398, "by_temperature_w_per_m_k": {"100 K": 0.36, "150 K": 0.489, "200 K": 0.583, "250 K": 0.654, "300 K": 0.71, "400 K": 0.789, "500 K": 0.841, "600 K": 0.877}, "notes_on_the_results": {"cautions": ["In cell 6, some interpolated modes away from Γ are imaginary, and are left out."]}}, "minimum_thermal_conductivity": {"method": "Cahill and Pohl's formula, for comparison, with the speeds of sound from Voigt's averages of VASP's r²SCAN+rVV10 elastic constants. For those a learned potential proposed how the ions follow a strain.", "known_error": "For about 75 oxides and nitrides, the value at 300 K was a median 1.0 times the measured one, and 0.7 to 1.6 for eight in ten. Such cells' Young's moduli average about a fifth under the measured ones, so the speeds are probably a tenth low.", "longitudinal_and_transverse_speeds_km_per_s": [5.21, 3.03], "at_300_k_w_per_m_k": 1.0, "at_high_temperature_w_per_m_k": 1.1}, "thermodynamics": {"method": "Our harmonic sums over the same r²SCAN+rVV10 modes of our DFT code, at constant volume.", "known_error": "They weren't checked against measurements. They leave out anharmonicity, expansion, the glass transition and the configurational entropy.", "heat_capacity_j_per_g_k": {"100 K": 0.296, "150 K": 0.451, "200 K": 0.588, "250 K": 0.706, "300 K": 0.807, "400 K": 0.965, "500 K": 1.08, "600 K": 1.16}, "vibrational_entropy_at_300_k_j_per_k_and_mole_of_atoms": 13.8, "zero_point_energy_mev_per_atom": 113.0}, "vibrations": {"method": "Our sums over the same harmonic r²SCAN+rVV10 modes and Allen–Feldman diffusivities of our DFT code, with the cells pooled. A participation ratio is 1 where all atoms share a mode's energy equally.", "known_error": "They weren't checked against measurements. In four cells of various glasses, VASP's wavenumbers agreed within about 5 cm⁻¹ (root mean square). So small a cell describes the lowest band poorly, and overstates a localised mode's participation ratio.", "columns": ["per cent of the modes", "their mean diffusivity in mm²/s", "per cent of the conductivity at 300 K", "their mean participation ratio at Γ", "per cent of the infrared intensity at Γ, by the Born charges of every cell"], "by_wavenumber_per_cm": {"0 to 100": [6.7, 0.715, 21.0, 0.43, 0.1], "100 to 200": [11.8, 0.542, 27.3, 0.42, 0.4], "200 to 300": [10.5, 0.419, 17.4, 0.41, 1.4], "300 to 400": [9.4, 0.367, 12.3, 0.38, 2.6], "400 to 500": [9.0, 0.271, 7.5, 0.38, 5.0], "500 to 600": [7.6, 0.257, 5.0, 0.37, 4.6], "600 to 700": [9.7, 0.233, 4.7, 0.29, 6.5], "700 to 800": [6.8, 0.195, 2.3, 0.29, 5.2], "800 to 900": [3.9, 0.117, 0.6, 0.2, 4.4], "900 to 1000": [3.4, 0.092, 0.3, 0.14, 5.1], "1000 to 1100": [4.6, 0.128, 0.4, 0.14, 12.4], "1100 to 1200": [4.9, 0.186, 0.5, 0.13, 16.4], "1200 to 1300": [3.9, 0.199, 0.3, 0.15, 8.8], "1300 to 1400": [2.5, 0.139, 0.1, 0.11, 8.0], "1400 to 1500": [2.9, 0.191, 0.1, 0.08, 12.2], "1500 to 1600": [2.1, 0.225, 0.1, 0.08, 5.9], "1600 to 1700": [0.3, 0.06, 0.0, 0.03, 0.7], "2000 to 2100": [0.1, 0.016, 0.0, 0.02, 0.2]}}, "dielectric_response": {"method": "Perturbation theory in r²SCAN+rVV10 by our DFT code, on a shifted 2×2×2 mesh, with the ions' part from the harmonic modes at Γ. One soft mode can dominate that part in a cell, so these are medians over every cell.", "known_error": "These weren't themselves checked against measurements. In 356 oxide cells both constants were a median 2% above those of a method in VASP, whose static constant erred by about 25% against measured oxides. That one was 1.6 to 1.8 times too high for five of nine films with much La or Zr, and only 0.4 to 0.6 of the four highest measured constants, those of Nb₂O₅, SrTa₂O₆, LaLuO₃ and a bismuth borate.", "electronic_dielectric_constant": 2.24, "static_dielectric_constant": 4.55, "mean_born_charges_e": {"Al": 2.76, "B": 2.18, "O": -1.57, "P": 3.52, "Si": 3.19}}, "notes_on_the_results": {"caution": ["In these cells, as last relaxed in r²SCAN+rVV10 by our DFT code, boron has only two neighbours within 2 Å at 1 of 108 sites. The learned potential's fast quench often leaves such atoms, which a real glass needn't have. In r²SCAN+rVV10, cells with them typically have a harmonic mode at 1,800 to 2,100 cm⁻¹, which cells without them lack."]}, "run_times": ["r²SCAN+rVV10 relaxation, perturbation theory with a field and Allen–Feldman sums in our DFT code, 6 runs (99 to 102 atoms): 311 to 398 s each on 16 vCPUs (AMD EPYC)."]}